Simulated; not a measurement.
{"material": "amorphous C₆₀H₄₀ at 2.467 g/cm³", "nominal_atomic_percent": {"C": 60.0, "H": 40.0}, "how_its_cells_were_made": "Learned potentials (NEPs) cooled 6 melts of about 140 atoms (starting temperature 4000 K) at 8.8 to 35 K/ps, at the stated density. Of several coolings of each, the amorphous one of lowest energy was annealed by the learned potential PET-MAD. The amorphous ones were 6 from NEP89. VASP, in r²SCAN+rVV10 without spin, then relaxed each glass's atoms at 0 K. Springs hindered gas molecules from forming while it was hot. The density is an input. So fast a quench leaves far more dangling bonds than a real film has, and the composition may really crystallise or unmix.", "cell": "Number 4 of 6. One cell's values scatter about the glass's.", "atoms_in_the_cell": {"C": 84, "H": 56}, "structure": {"method": "A learned potential's quench, last relaxed in r²SCAN+rVV10 by our DFT code.", "cubic_cell_side_angstrom": 8.951, "positions_angstrom": {"C": [[3.29, 0.06, 1.89], [6.85, 1.87, 5.7], [7.27, 1.11, 1.04], [0.19, 4.74, 4.42], [2.0, 5.35, 5.94], [7.18, 7.53, 7.49], [6.05, 1.13, 0.25], [2.27, 6.2, 3.15], [8.36, 5.91, 4.96], [6.48, 4.4, 5.67], [4.81, 3.06, 4.79], [2.52, 7.63, 6.42], [2.35, 0.71, 2.84], [8.55, 6.15, 0.81], [3.32, 5.28, 6.5], [5.03, 4.04, 2.17], [8.25, 3.48, 4.18], [4.85, 8.42, 6.84], [8.95, 8.27, 5.09], [5.89, 8.89, 2.93], [1.18, 1.36, 2.04], [2.22, 2.39, 6.88], [2.78, 1.07, 6.79], [1.33, 4.22, 2.26], [2.45, 7.97, 1.16], [7.15, 5.72, 5.84], [3.07, 5.65, 7.98], [4.78, 4.08, 8.78], [6.51, 7.94, 3.93], [3.07, 1.73, 3.56], [7.11, 8.94, 1.98], [0.03, 2.17, 4.06], [1.03, 4.28, 5.69], [5.03, 1.79, 1.09], [2.26, 4.42, 8.66], [7.86, 8.5, 4.2], [4.29, 6.18, 5.8], [0.21, 7.33, 0.02], [2.58, 6.6, 1.65], [0.72, 1.76, 5.16], [0.32, 7.84, 2.39], [3.66, 1.13, 0.86], [2.55, 4.18, 1.33], [4.95, 2.06, 7.25], [2.7, 7.12, 7.83], [2.8, 3.22, 7.89], [6.29, 1.88, 7.96], [8.2, 8.08, 8.12], [8.31, 8.93, 2.89], [7.25, 3.44, 3.07], [3.83, 4.86, 2.12], [0.92, 5.42, 3.06], [5.06, 3.27, 1.07], [8.33, 0.55, 7.82], [3.36, 5.21, 3.53], [4.54, 5.59, 4.44], [0.91, 8.22, 1.04], [0.82, 0.73, 0.75], [0.31, 6.98, 5.43], [5.48, 4.38, 4.56], [4.15, 0.75, 7.33], [3.5, 0.39, 8.56], [4.27, 5.53, 8.85], [6.39, 8.56, 6.72], [8.5, 1.24, 0.18], [7.26, 6.07, 7.29], [0.02, 1.3, 2.93], [7.06, 1.0, 7.02], [8.84, 6.37, 2.29], [0.94, 0.36, 5.44], [4.98, 7.13, 1.56], [5.35, 2.05, 5.74], [8.6, 2.66, 8.7], [3.96, 7.65, 5.84], [3.95, 6.08, 1.31], [2.03, 0.06, 6.23], [7.47, 3.26, 5.52], [1.57, 6.63, 5.88], [1.34, 2.8, 5.92], [7.21, 3.07, 8.37], [2.95, 8.08, 8.75], [6.07, 4.32, 3.18], [4.13, 3.12, 7.9], [4.55, 8.26, 2.48]], "H": [[6.41, 5.33, 2.93], [2.0, 0.01, 3.58], [0.31, 4.48, 6.49], [1.86, 6.07, 1.05], [6.88, 2.42, 3.1], [2.9, 4.34, 3.98], [0.98, 6.94, 8.28], [7.9, 6.34, 4.11], [3.81, 1.21, 4.15], [2.84, 3.15, 1.33], [7.71, 3.59, 2.1], [3.53, 2.42, 2.88], [5.11, 6.31, 3.89], [3.75, 4.31, 6.4], [7.27, 2.0, 1.62], [7.47, 6.15, 0.68], [3.76, 3.18, 5.01], [5.24, 1.59, 2.12], [5.82, 7.78, 4.73], [4.15, 7.8, 3.37], [2.89, 1.87, 0.88], [5.89, 4.23, 6.56], [1.47, 2.36, 1.86], [1.2, 4.54, 8.51], [6.5, 5.54, 7.85], [2.47, 2.3, 4.24], [1.07, 7.86, 3.13], [3.91, 8.13, 4.87], [4.79, 7.77, 7.69], [5.76, 0.11, 8.95], [1.56, 3.49, 3.03], [6.69, 8.46, 5.72], [8.88, 5.19, 0.46], [0.45, 3.82, 1.78], [8.18, 3.34, 6.31], [2.27, 7.04, 3.82], [6.59, 6.99, 3.41], [6.85, 3.46, 0.37], [7.88, 6.21, 2.72], [1.55, 0.97, 8.93], [0.33, 2.72, 7.85], [8.21, 5.72, 7.67], [5.76, 0.87, 3.47], [5.76, 4.24, 8.39], [4.88, 2.58, 3.83], [4.92, 1.12, 5.38], [6.48, 6.45, 5.44], [0.29, 0.73, 7.28], [7.13, 1.24, 4.85], [7.1, 8.01, 1.41], [0.03, 3.31, 0.51], [5.25, 7.57, 0.61], [5.89, 6.65, 1.89], [5.06, 6.15, 8.45], [7.23, 3.89, 7.69], [5.18, 6.07, 6.39]]}}, "density": {"method": "It's an input.", "g_per_cm3": 2.47}, "pressure": {"method": "The static pressure at that density, in r²SCAN+rVV10 by our DFT code.", "known_error": "It was within 1.5 GPa of VASP's in 19 films. It depends on the quench, and isn't a prediction of a deposited film's stress.", "caution": "Some of these results are doubtful; see the notes after them.", "gpa": 25.2, "notes_on_the_results": {"caution": ["At this density the quenched network is strongly compressed, so the values below aren't those of a film that is free of stress."]}}, "thermal_conductivity": {"method": "Calculated by the harmonic theory of Allen and Feldman, in r²SCAN+rVV10 without spin, by our plane-wave PAW DFT code. That relaxed the cell's atoms again at its volume, to 0.003 eV/Å, and found its force constants by perturbation theory, at 500 eV and the k-point (¼, ¼, ¼). They were interpolated to 4×4×4 wavevectors. The long-ranged forces of the Born charges are left out in this cell, where the filled and empty levels at that k-point, which may be a defect's, lie within 0.5 eV, and the levels there are smeared by 0.05 eV. A mode's diffusivity sums its couplings to the others by the heat flux, and we gave that sum's delta function a Gaussian's standard deviation of 2.8 meV, which is four spacings of the lower half of the modes. The modes have Bose–Einstein statistics, and the structure is frozen at every temperature. Anharmonicity, the long free paths of sound waves, any electrons' heat and a film's interfaces are left out.", "known_error": "It failed its check, and can read far too low. For 17 films of silicon nitride, silicon and carbon at room temperature, it gave a median 0.7 of the measured value, and 0.4 to 1.0 for eight in ten. It told them apart no better than one constant does. Hydrogenated silicon came out at a third of the measured value, and a bulk diamond-like carbon at under a tenth. Three carbon films read 0.8 to 1.5 at room temperature, and 0.4 to 0.9 at 100 K.", "cautions": ["Some of these results are doubtful; see the notes after them."], "at_300_k_w_per_m_k": 1.6, "along_x_y_and_z_at_300_k_w_per_m_k": [1.56, 1.78, 1.45], "by_temperature_w_per_m_k": {"100 K": 0.414, "150 K": 0.749, "200 K": 1.07, "250 K": 1.35, "300 K": 1.6, "400 K": 1.98, "500 K": 2.25, "600 K": 2.43}, "notes_on_the_results": {"cautions": ["In this cell, halving or doubling the Gaussian changes the value at 300 K by 11%.", "In this cell, halving or doubling the Gaussian changes the value at 100 K by 32%."]}}, "run_times": ["r²SCAN+rVV10 relaxation, perturbation theory and Allen–Feldman sums in our DFT code (140 atoms): 437 s on 16 vCPUs (AMD EPYC)."]}